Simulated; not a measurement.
{"formula": "Mg3ScS4", "space_group": "Cmmm", "property": "band gap", "method": {"name": "HSE06, without phonons or spin–orbit coupling", "program": "dft", "known_error": "In our tests HSE06 left no gap in two magnets that are measured to have one of about 1 eV or more."}, "notes": ["The calculation keeps the crystal's symmetry, so it could miss a gap that needs orbitals or charges to order, or atoms to pair."], "caution": "The crystal's structure or ground state is in some doubt; see the notes after the results.", "structure": {"cell": {"a": 7.451, "b": 10.471, "c": 7.304}, "sites": [["Mg", "4e", 0.25, 0.25, 0], ["Mg", "4f", 0.25, 0.25, 0.5], ["Mg", "4k", 0, 0, 0.2536], ["Sc", "4l", 0, 0.5, 0.236], ["S", "4g", 0.2396, 0, 0], ["S", "4h", 0.2479, 0, 0.5], ["S", "8n", 0, 0.2486, 0.2496]], "relaxed_in": "r²SCAN", "starting_structure": "a calculated one from the Alexandria database"}, "values": {"band_gap_eV": 0.0}, "ground_state": {"method": "r²SCAN", "program": "dft", "energy_above_hull_meV_per_atom": 84, "band_gap_eV": 0.0, "magnetic_order": "antiferromagnetic"}, "notes_on_the_results": {"notes": ["The remaining notes are on the crystal's structure and ground state.", "The crystal's relaxation began in space group Cmmm with 8 atoms in the primitive cell, and didn't keep that symmetry.", "DFT often gives a metal weak moments that the real one lacks, so this one's may not be real.", "Against the structure on which the magnetic orders were first compared, the lowest one's relaxation shifts atoms by up to 0.10 Å.", "The ground state's Fermi level lies about 1.0 eV above a gap of about 2.5 eV, with 4 electrons between them for every 32 atoms."]}, "run_times": {"this_property": ["HSE06 single point with band energies (32 atoms, 30 k-points, bands at 10 k-points, spin-polarised): 2.7 min on 32 vCPUs (Intel Xeon)."]}}